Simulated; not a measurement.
{"formula": "Nb3Au", "space_group": "Pm-3n", "property": "relaxed structure and ground state", "method": {"name": "rVV10", "program": "VASP 6.6.1", "in_general": "The crystal is relaxed with density functional theory in VASP, a plane-wave PAW code, using rVV10, a nonlocal van der Waals functional, with spin. DFT starts from a learned potential's guess (PET-MAD or PET-OMat) where that lies near the starting structure, and from the starting structure too where the guess goes far. A few collinear magnetic orders are tried wherever a moment survives, and the relaxation keeps the starting symmetry unless such an order lowers it. All this is at 0 K, for perfectly ordered crystals, without zero-point energy, spin–orbit coupling or a Hubbard U. VASP gives the energies, forces and stresses, and our own optimiser moves the atoms and the cell, with the stress corrected for the finite cutoff."}, "values": {"volume_Å3_per_atom": 18.38, "density_g_per_cm3": 10.74, "formation_energy_eV_per_atom": -0.074, "band_gap_eV": 0.0, "magnetic_order": "none"}, "structure": {"cell": {"a": 5.279}, "sites": [["Nb", "6c", 0.25, 0, 0.5], ["Au", "2a", 0, 0, 0]], "relaxed_in": "rVV10", "starting_structure": "a measured one from the Crystallography Open Database", "before_relaxation": {"space_group": "Pm-3n", "cell": {"a": 5.208}, "sites": [["Nb", "6c", 0.25, 0, 0.5], ["Au", "2a", 0, 0, 0]]}}, "measured": ["Measured at an unlisted temperature: a = 5.208 Å (Flükiger et al., Physics Letters A, 1969; COD 1510254). The relaxed volume is 4.2% larger."], "notes_on_the_results": {"notes": ["Relaxed Nb₃Au: space group Pm-3n, 8 atoms in the primitive cell, 18.38 Å³ per atom, 10.74 g/cm³", "Neighbours: Nb has 10 Nb (2 at 2.64 and 8 at 3.23 Å) and 4 Au at 2.95 Å. Au has 12 Nb at 2.95 Å [icosahedron].", "Formation energy: −0.074 eV per atom, from bcc Nb (space group Im-3m) and fcc Au (space group Fm-3m).", "Magnetism: no moments. No lower state came from starting with parallel or opposed spins.", "Band gap (rVV10): none, so it is a metal. The density of states at the Fermi level, averaged over about 0.1 eV, is 1.85 per eV per atom."]}, "run_times": {"this_calculation": ["VASP, rVV10 single point, 6 runs (8 atoms): from 36 s (256 k-points, light settings) to 2.9 min (32 k-points, spin-polarised, light settings) on 16 vCPUs, summing to 11 min.", "VASP, rVV10 single point, 3 runs (16 atoms, 128 k-points, spin-polarised, light settings): 4.0 to 5.6 min each on 32 vCPUs, summing to 15 min.", "The learned potential PET-OMat, finite-difference Hessian to precondition DFT's relaxation (8 atoms): 13 s on 4 vCPUs (AMD EPYC).", "VASP, rVV10 relaxation (8 atoms, 128 k-points, 3 steps): 97 s on 16 vCPUs (AMD EPYC).", "VASP, rVV10 single point with band energies (8 atoms, 500 k-points, bands at 48 k-points): 2.3 min on 16 vCPUs (AMD EPYC).", "Together these used 12 vCPU-hours."]}}